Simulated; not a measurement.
{"material": "amorphous Si₈₇B₁₃ oxynitride with 31% N", "nominal_atomic_percent": {"B": 4.86, "N": 19.41, "O": 43.21, "Si": 32.52}, "how_its_cells_were_made": "The learned potential PET-MAD-S 1.6 cooled 6 melts of about 99 atoms (starting temperature 4100 to 4400 K) at 110 to 120 K/ps, with its pressure corrected to DFT's, to 45% of their starting temperature, and then to 300 K in a few ps. VASP, in r²SCAN+rVV10 without spin, then relaxed each glass's atoms and volume at 0 K. Springs kept the hot anions from pairing. So fast a quench leaves more disorder than a real glass has, and the composition may really crystallise or unmix.", "caution": "Some of these results are doubtful; see the notes after them.", "cell": "Number 1 of 6. One cell's values scatter about the glass's.", "atoms_in_the_cell": {"B": 5, "N": 19, "O": 43, "Si": 32}, "structure": {"method": "A learned potential's quench, last relaxed in r²SCAN+rVV10 by our DFT code.", "cubic_cell_side_angstrom": 10.934, "positions_angstrom": {"B": [[8.79, 9.77, 8.98], [3.2, 8.89, 6.73], [1.38, 7.1, 10.0], [0.73, 1.45, 1.24], [9.69, 5.66, 6.14]], "N": [[2.32, 9.48, 7.78], [2.43, 6.33, 3.34], [0.66, 1.79, 2.64], [9.51, 6.83, 5.69], [10.05, 2.07, 8.19], [4.47, 5.61, 7.99], [9.98, 4.4, 6.6], [2.76, 7.31, 9.57], [5.33, 10.25, 3.4], [3.18, 10.29, 10.29], [6.17, 10.17, 10.51], [3.3, 1.12, 7.09], [4.16, 9.7, 6.01], [8.52, 0.68, 6.42], [8.13, 0.73, 1.17], [4.73, 0.76, 1.15], [4.89, 7.88, 3.89], [2.1, 1.62, 0.86], [0.89, 8.48, 10.33]], "O": [[9.87, 10.13, 8.24], [3.94, 2.0, 9.9], [10.71, 1.0, 0.37], [0.05, 2.55, 5.06], [7.52, 0.84, 8.86], [8.78, 10.28, 10.28], [2.58, 3.71, 2.95], [9.67, 4.61, 0.67], [0.3, 7.17, 1.82], [8.98, 2.56, 3.12], [4.48, 8.85, 1.21], [9.34, 4.56, 9.1], [6.34, 1.83, 3.01], [0.59, 3.45, 10.04], [5.93, 1.17, 6.57], [1.58, 4.69, 5.33], [0.6, 8.06, 4.37], [3.13, 7.54, 6.44], [0.1, 4.4, 3.25], [1.34, 3.25, 7.46], [0.56, 6.0, 10.04], [4.64, 5.82, 10.75], [8.62, 7.04, 0.73], [6.51, 2.11, 10.64], [3.58, 1.45, 3.37], [6.87, 8.29, 2.1], [9.12, 8.21, 3.35], [6.92, 4.86, 0.68], [7.74, 9.01, 8.58], [0.56, 0.41, 6.74], [1.81, 8.96, 2.12], [4.31, 5.57, 5.13], [6.84, 9.49, 5.44], [8.22, 0.13, 3.77], [4.98, 5.66, 2.46], [5.37, 7.86, 9.26], [5.36, 10.21, 8.12], [7.65, 3.07, 7.47], [1.53, 1.11, 9.1], [9.55, 9.51, 5.44], [8.15, 5.84, 2.72], [4.71, 3.51, 1.04], [10.27, 9.63, 1.39]], "Si": [[5.01, 0.86, 2.82], [2.38, 2.15, 2.52], [0.66, 2.51, 8.74], [9.94, 8.1, 4.75], [6.18, 9.24, 9.08], [7.31, 1.46, 7.36], [8.36, 5.45, 1.14], [1.65, 4.82, 3.68], [5.0, 2.17, 0.2], [5.3, 9.31, 4.84], [4.32, 6.58, 9.35], [8.2, 10.4, 5.24], [9.15, 3.52, 7.86], [8.22, 7.44, 2.3], [5.33, 5.01, 1.01], [2.73, 1.02, 10.33], [10.52, 4.73, 10.22], [2.01, 0.23, 7.43], [4.65, 0.2, 6.98], [0.55, 8.62, 1.05], [5.41, 8.77, 2.51], [4.63, 10.2, 0.31], [1.37, 7.63, 3.02], [0.56, 3.69, 6.1], [10.54, 2.82, 3.5], [7.9, 1.36, 2.76], [9.53, 10.86, 0.68], [2.35, 9.0, 9.46], [7.23, 0.62, 10.51], [3.96, 6.16, 6.58], [9.97, 0.54, 7.32], [4.17, 6.36, 3.68]]}}, "density": {"method": "The volume that VASP's r²SCAN+rVV10 gave after the learned potential's quench.", "known_error": "It was 4% from the measured density (root mean square) in 45 oxide glasses and dense films.", "g_per_cm3": 2.42}, "thermal_conductivity": {"method": "Calculated by the harmonic theory of Allen and Feldman, in r²SCAN+rVV10 without spin, by our plane-wave PAW DFT code. That relaxed the cell's atoms again at its volume, to 0.003 eV/Å, and found its force constants by perturbation theory, at 500 eV and Γ. They were interpolated to 4×4×4 wavevectors, with the long-ranged forces of the Born charges. A mode's diffusivity sums its couplings to the others by the heat flux, and we gave that sum's delta function a Gaussian's standard deviation of 1.7 meV, which is four spacings of the lower half of the modes. The modes have Bose–Einstein statistics, and the structure is frozen at every temperature. Anharmonicity, the long free paths of sound waves, any electrons' heat and a film's interfaces are left out.", "known_error": "It usually reads low, and it failed its check on films. For about 55 bulk oxide glasses at room temperature, it gave a median 0.8 of the measured value, and 0.65 to 1.1 for eight in ten. About a quarter of those were measured as diffusivities, which we multiplied by our own heat capacities. For 19 oxide and nitride films the median was 0.8 too, but that range was 0.5 to 1.6, and it predicted the changes between one laboratory's films no better than assuming none. In–Zn and In–Ga–Zn oxides read 0.45 to 0.75, and no oxide of Hf or Zr could be checked. Other temperatures are nearly unchecked, and the cold values can be much lower still, as Si₃N₄'s was at 100 K.", "at_300_k_w_per_m_k": 0.908, "along_x_y_and_z_at_300_k_w_per_m_k": [0.989, 0.845, 0.889], "by_temperature_w_per_m_k": {"100 K": 0.397, "150 K": 0.585, "200 K": 0.723, "250 K": 0.828, "300 K": 0.908, "400 K": 1.02, "500 K": 1.09, "600 K": 1.14}}, "dielectric_response": {"method": "Perturbation theory in r²SCAN+rVV10 by our DFT code, on a shifted 2×2×2 mesh, with the ions' part from the harmonic modes at Γ. One soft mode can dominate that part in a cell.", "known_error": "These weren't themselves checked against measurements. In 356 oxide cells both constants were a median 2% above those of a method in VASP, whose static constant erred by about 25% against measured oxides. That one was 1.6 to 1.8 times too high for five of nine films with much La or Zr, and only 0.4 to 0.6 of the four highest measured constants, those of Nb₂O₅, SrTa₂O₆, LaLuO₃ and a bismuth borate.", "electronic_dielectric_constant": 2.61, "static_dielectric_constant": 4.8, "mean_born_charges_e": {"B": 1.98, "N": -1.99, "O": -1.71, "Si": 3.17}}, "notes_on_the_results": {"caution": ["In this cell, as last relaxed in r²SCAN+rVV10 by our DFT code, boron has only two neighbours within 2 Å at 1 of 5 sites. The learned potential's fast quench often leaves such atoms, which a real glass needn't have. In r²SCAN+rVV10, cells with them typically have a harmonic mode at 1,800 to 2,100 cm⁻¹, which cells without them lack."]}, "run_times": ["r²SCAN+rVV10 relaxation, perturbation theory with a field and Allen–Feldman sums in our DFT code (99 atoms): 406 s on 16 vCPUs (AMD EPYC)."]}